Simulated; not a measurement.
{"formula": "CrSnO4", "space_group": "P2_1/c", "property": "lattice thermal conductivity", "of": {"temperature_K": 300}, "method": {"name": "the phonons' Boltzmann equation with three-phonon, four-phonon and isotope scattering but none by spins, and wave-like tunnelling between branches, on forces from r²SCAN+U", "program": "The DFT code, phono3py 4.13 and FourPhonon 1.3, with our own scripts for the force constants", "known_error": "In our test of r²SCAN near 300 K on 44 crystals that are bonded in three dimensions, it lay typically 13% above single crystals' measured values and 50% above polycrystals', and one in ten was off by a factor of 2. None of those was a metal or a magnet, or held hydrogen."}, "notes": ["The conductivity is a mean over directions, for the perfect lattice as it is at 0 K, whether or not that survives to this temperature.", "The forces are those of the ferromagnetic state that was calculated, at 0 K. Heat that the spins carry is left out, and so is their scattering of phonons. That scattering would lower the lattice's part, above all where the spins are disordered. In our test at 300 K, MnF₂, MnO and MnTe, and NiO and Fe₂O₃ with a U, came out at 0.7 to 1.4 times their measured conductivities, but Cr₂O₃ at 3.4 times.", "The strongest bonds set the cubic forces' share, which says little of a loosely held atom.", "The carriers' medians are weighted by the heat that each mode carries, and that of the free path needn't be the product of the other two. These medians follow whichever modes still carry the heat, so more scattering can raise them.", "Branches are counted from the lowest at each wavevector.", "The phonons' mesh has 729 wavevectors, and a listed mode's share of the heat is that of all its equivalent wavevectors together. The modes nearest Γ also stand for the longer waves that the mesh misses, so their shares, and those of the lowest frequencies, depend on the mesh.", "Tunnelling between branches is in the conductivity, and is left out of the shares of the heat and of the medians.", "The crystal is taken as perfectly ordered, and any mixing of its elements on one kind of site, as in a solid solution, would usually lower the conductivity, and greatly if their masses differ widely.", "The heat capacity and the diffusivity too are the vibrations' alone.", "Wavevectors q are in the reciprocal axes of the conventional cell.", "The values leave out spin–orbit coupling.", "The remaining notes are on the crystal's structure and ground state.", "r²SCAN+U can choose the wrong magnetic order, or give one to a crystal that really has none."], "caution": "Some of these results are doubtful; see the notes after them.", "values": {"conductivity_W_per_m_K": 16, "conductivity_by_axis_W_per_m_K": {"a": 15, "b": 14, "c": 17}, "principal_conductivities_W_per_m_K": [14, 15, 18], "isotopically_pure_conductivity_W_per_m_K": 16, "conductivity_in_100_nm_grains_W_per_m_K": 9.3, "conductivity_by_axis_within_one_100_nm_grain_W_per_m_K": {"a": 8.7, "b": 8.5, "c": 10}, "frequency_below_which_heat_is_carried_in_100_nm_grains_cm-1": {"50%": 111, "90%": 290}, "percent_of_heat_by_the_lowest_three_branches_in_100_nm_grains": 61, "lattice_thermal_diffusivity_mm2_per_s": 5.6, "isochoric_heat_capacity_MJ_per_m3_K": 2.83, "heat_carriers": {"median_free_path_nm": 62, "median_speed_km_per_s": 3.8, "median_lifetime_ps": 14, "percent_of_heat_capacity_that_carries_half_the_heat": 0.97}, "frequency_below_which_heat_is_carried_cm-1": {"50%": 85, "90%": 230}, "percent_of_heat_by_frequency_cm-1": {"0 to 50": 18, "50 to 100": 44, "100 to 150": 15, "150 to 200": 9, "200 to 250": 6, "250 to 300": 3, "300 to 350": 2, "over 350": 3}, "percent_of_heat_by_branch": {"1": 33, "2": 22, "3": 20, "4": 3, "5": 3, "6": 3, "7 to 36": 16}, "modes_that_carry_the_most_heat": [{"branch": 3, "at": "q = (1/9, 0, 0)", "equivalent_wavevectors": 2, "frequency_cm-1": 58, "speed_km_per_s": 7.9, "lifetime_ps": 48, "percent_of_heat": 2.8}, {"branch": 3, "at": "q = (0, 0, 1/9)", "equivalent_wavevectors": 2, "frequency_cm-1": 58, "speed_km_per_s": 8.1, "lifetime_ps": 44, "percent_of_heat": 2.7}, {"branch": 1, "at": "q = (1/9, 0, 0)", "equivalent_wavevectors": 2, "frequency_cm-1": 29, "speed_km_per_s": 3.9, "lifetime_ps": 150, "percent_of_heat": 2.1}, {"branch": 1, "at": "q = (0, 1/9, 1/9)", "equivalent_wavevectors": 4, "frequency_cm-1": 39, "speed_km_per_s": 4.0, "lifetime_ps": 68, "percent_of_heat": 1.9}, {"branch": 1, "at": "q = (0, 0, 1/9)", "equivalent_wavevectors": 2, "frequency_cm-1": 29, "speed_km_per_s": 3.9, "lifetime_ps": 130, "percent_of_heat": 1.9}, {"branch": 3, "at": "q = (0, 1/9, 0)", "equivalent_wavevectors": 2, "frequency_cm-1": 56, "speed_km_per_s": 6.7, "lifetime_ps": 35, "percent_of_heat": 1.8}, {"branch": 1, "at": "q = (1/9, 0, −1/9)", "equivalent_wavevectors": 2, "frequency_cm-1": 33, "speed_km_per_s": 4.0, "lifetime_ps": 110, "percent_of_heat": 1.7}, {"branch": 3, "at": "q = (0, 1/9, 1/9)", "equivalent_wavevectors": 4, "frequency_cm-1": 85, "speed_km_per_s": 7.5, "lifetime_ps": 17, "percent_of_heat": 1.7}], "heat_capacity_weighted_anharmonic_linewidth_percent_of_frequency": 1.3, "cubic_forces_at_classical_thermal_displacements_percent_of_harmonic": 13, "four_phonon_percent_of_heat_carrying_phonons_scattering": 3, "tunnelling_percent_of_conductivity": 2}, "structure": {"cell": {"a": 5.484, "b": 4.6, "c": 5.497, "beta": 111.43}, "sites": [["Cr", "2a", 0, 0, 0], ["Sn", "2d", 0.5, 0, 0.5], ["O", "4e", 0.1345, 0.2089, 0.3377], ["O", "4e", 0.339, 0.6743, 0.6371]], "relaxed_in": "r²SCAN+U (U = 1 eV on Cr)", "starting_structure": "a calculated one from the Alexandria database"}, "ground_state": {"method": "r²SCAN+U", "program": "dft", "energy_above_hull_meV_per_atom": 69, "magnetic_order": "ferromagnetic"}, "notes_on_the_results": {"notes": ["The force constants were fitted to the forces in 118 randomly displaced supercells, without the long-range forces of Born charges, which couldn't be calculated.", "The direction of the lowest principal value lies along b.", "The conductivity would be 3% higher without four-phonon scattering, and 1% higher in the relaxation-time approximation.", "Our own correction for the longest sound waves, which phono3py's mesh samples poorly, gives 13% of the conductivity.", "The grains' walls are taken to scatter every phonon. The conductivity in grains includes 0.33 W/(m K) of tunnelling, which was calculated again with the walls' scattering added to the modes' widths. The values by axis within one grain include tunnelling.", "By the fitted force constants, the lowest optical mode at Γ is 133 cm⁻¹, moving the atoms mostly along a, with 84% of its kinetic energy on Sn and 11% on Cr; and the lowest mode of the waves that double the cell, at q = (1/2, 1/2, 1/2), is 75 cm⁻¹, with 73% of its kinetic energy on Sn and 18% on Cr. A mode can be low because its atoms are heavy, so these shares needn't show which atom is held most loosely.", "A separate calculation of its harmonic spectrum, by frozen waves, found no imaginary mode at its own wavevectors.", "The remaining notes are on the crystal's structure and ground state.", "In our tests on oxides of tetravalent or pentavalent Cr, so narrow a gap in r²SCAN with a U was typically a quarter of HSE06's. So it may be several times too narrow, though the only one that we could set against measurement was too wide."]}, "run_times": {"this_property": ["Drawing of randomly displaced supercells: 2 s on 4 vCPUs (AMD EPYC).", "r²SCAN+U single point, 122 runs (spin-polarised): from 43 s (36 atoms, 48 k-points) to 7.2 min (60 atoms, 96 k-points) on 16 vCPUs, summing to 4.1 h.", "PBEsol+U single point, 10 runs (12 atoms, spin-polarised): from 7 s (36 k-points, light settings) to 43 s (288 k-points) on 4 vCPUs (Intel Xeon), summing to 2.7 min.", "PBEsol+U search for the lowest filling of the orbitals, 2 runs (12 atoms, 24 k-points, spin-polarised, light settings): 7 to 46 s each on 4 vCPUs (Intel Xeon).", "PBEsol+U relaxation (12 atoms, 150 k-points, spin-polarised, 6 steps): 22 s on 16 vCPUs (Intel Xeon).", "PBEsol+U single point with band energies, 3 runs (12 atoms, 280 k-points, spin-polarised): from 9 s (bands at 22 k-points) to 21 s (bands at 30 k-points) on 16 vCPUs (Intel Xeon), summing to 49 s.", "phono3py and FourPhonon, phonon Boltzmann transport with three-phonon scattering and randomly sampled four-phonon processes, after a fit of force constants to given forces (12 atoms, 729 three-phonon q-points): 5.8 min on 16 vCPUs (AMD EPYC).", "Together these used 68 vCPU-hours."]}}